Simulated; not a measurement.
{"formula": "TaPtGa", "space_group": "F-43m", "property": "band gap", "method": {"name": "HSE06, without phonons or spin–orbit coupling, but for the values that name the coupling", "program": "dft", "known_error": "In our tests on nine compounds of Pd, Pt or Ir without moments, none an oxide, fluoride or chloride, HSE06 missed the measured gap by 0.3 eV on average, either way."}, "notes": ["The change that spin–orbit coupling makes to the gap is from HSE06 made self-consistent with it."], "structure": {"cell": {"a": 6.018}, "sites": [["Ta", "4a", 0, 0, 0], ["Pt", "4c", 0.25, 0.25, 0.25], ["Ga", "4b", 0.5, 0.5, 0.5]], "relaxed_in": "r²SCAN", "starting_structure": "a calculated one from the Open Quantum Materials Database"}, "values": {"band_gap_eV": 1.65, "gap_type": "direct", "valence_top_at": "X", "conduction_bottom_at": "X", "least_direct_gap_eV": 1.65, "band_gap_with_spin_orbit_eV": 1.48, "gap_type_with_spin_orbit": "indirect", "least_direct_gap_with_spin_orbit_eV": 1.6}, "ground_state": {"method": "r²SCAN", "program": "dft", "energy_above_hull_meV_per_atom": 0, "band_gap_eV": 1.26, "band_gap_with_spin_orbit_eV": 1.1, "magnetic_order": "none"}, "run_times": {"this_property": ["HSE06 single point with band energies (3 atoms, 7×7×7 k-mesh, bands at 3 k-points): 14 s on 16 vCPUs (AMD EPYC).", "HSE06 single point (3 atoms, 4×4×4 k-mesh): 5 s on 16 vCPUs (AMD EPYC).", "HSE06+SOC single point (3 atoms, 4×4×4 k-mesh): 16 s on 16 vCPUs (AMD EPYC).", "Together these used 9.3 vCPU-minutes."]}}